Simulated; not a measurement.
{"formula": "Sr2Ni3F10", "space_group": "C2/m", "property": "band gap and magnetic moments under pressure", "method": {"name": "r²SCAN+U (U = 2.4 eV on Ni), from cells of slightly less and more volume with the shape and atoms relaxed, at 0 K", "program": "dft", "known_error": "In our tests of r²SCAN on nine mostly stiff crystals without moments, the gap's dE/d ln V was on average 1.0 eV from the measured one and its dE/dP 7 meV per GPa, though a soft crystal's error per GPa can be many times that, and those tests say nothing of a magnet's slopes."}, "notes": ["The remaining notes are on the crystal's structure and ground state.", "In our tests on five chlorides and bromides, the gap in r²SCAN with a U was up to 1.5 eV too narrow. We have tested no fluoride, whose gap may be several eV too narrow.", "r²SCAN+U can choose the wrong magnetic order, or give one to a crystal that really has none."], "caution": "Some of these results are doubtful; see the notes after them.", "values": {"gap_slope_with_pressure_meV_per_GPa": 12.4, "gap_slope_with_log_volume_eV": -1.05, "least_direct_gap_slope_with_log_volume_eV": -0.76, "log_moment_slope_with_log_volume": 0.01, "hydrostatic_bulk_modulus_GPa": 84.5}, "structure": {"cell": {"a": 18.056, "b": 5.846, "c": 7.513, "beta": 110.76}, "sites": [["Sr", "4i", 0.1144, 0, 0.7136], ["Sr", "4i", 0.2209, 0, 0.3226], ["Ni", "4g", 0, 0.2418, 0], ["Ni", "4i", 0.3219, 0, 0.9733], ["Ni", "4i", 0.4252, 0, 0.5397], ["F", "4e", 0.25, 0.25, 0], ["F", "4h", 0, 0.2611, 0.5], ["F", "4i", 0.0104, 0, 0.1926], ["F", "4i", 0.2588, 0, 0.7031], ["F", "4i", 0.3656, 0, 0.256], ["F", "4i", 0.4844, 0, 0.8159], ["F", "8j", 0.1154, 0.2291, 0.0431], ["F", "8j", 0.1514, 0.2547, 0.4729]], "relaxed_in": "r²SCAN+U (U = 2.4 eV on Ni)", "starting_structure": "a calculated one from the Alexandria database"}, "ground_state": {"method": "r²SCAN+U", "program": "dft", "energy_above_hull_meV_per_atom": 31, "band_gap_eV": 5.1, "magnetic_order": "antiferromagnetic"}, "notes_on_the_results": {"notes": ["With 2% less and more volume (steps of 0.02 in ln V), and the shape and atoms relaxed, in the same magnetic order, the pressure changes by +1.76 and −1.61 GPa, which is a bulk modulus of 84.5 GPa. Each 1% of volume changes a by 0.28%, b by 0.31% and c by 0.44%, and the angles too.", "The r²SCAN+U gap changes by +18 meV when squeezed and by −24 meV when stretched, so dE/d ln V is −1.05 eV and dE/dP is 12.4 meV per GPa.", "The least direct gap changes by +14 meV when squeezed and by −17 meV when stretched, so its dE/d ln V is −0.76 eV and its dE/dP is 9.0 meV per GPa.", "The integral of the spin density's size, which is 0.39 μB per atom, changes by −0.03% when squeezed and by +0.03% when stretched, so d ln m/d ln V is 0.01.", "A slope of under 1 eV in the volume is within the method's error, so even its sign is unsure."]}, "run_times": {"this_property": ["r²SCAN+U relaxation in a fixed cell, 9 runs (60 atoms, 54 k-points, spin-polarised): from 2.5 min (3 steps) to 5.9 min (4 steps) on 16 vCPUs (Intel Xeon), summing to 34 min.", "r²SCAN+U single point with band energies, 3 runs (60 atoms, 54 k-points, bands at 28 k-points, spin-polarised): 2.0 to 2.3 min each on 16 vCPUs (Intel Xeon), summing to 6.5 min.", "Together these used 11 vCPU-hours."]}}